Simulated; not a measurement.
{"formula": "Rb2KCdCl5", "space_group": "Immm", "property": "electric field gradients and quadrupole couplings", "method": {"name": "r²SCAN+rVV10", "program": "dft", "known_error": "In our tests on 74 crystals, 83 quadrupole couplings of various elements lay typically 10% from the measured ones, and within 25% four times in five, though small ones can be far off."}, "notes": ["The gradients are for atoms at rest. Vzz is the tensor's principal value of largest size. A coupling is the size of eQVzz/h, for the isotope's tabulated quadrupole moment Q (Stone, IAEA, INDC(NDS)-0833, 2021). A site's number counts its element's sites in the structure's order.", "The remaining notes are on the crystal's structure and ground state.", "The gap of a halide in r²SCAN+rVV10 is typically 25 to 35% too narrow, by our tests."], "caution": "Some of these results are doubtful; see the notes after them.", "values": {"sites": {"Rb": {"Vzz_1e21_V_per_m2": -3.55, "asymmetry": 0.0, "isotope": "87Rb", "quadrupole_coupling_size_MHz": 11.5, "highest_NQR_line_MHz": 5.73}, "K": {"Vzz_1e21_V_per_m2": 0.82, "asymmetry": 0.86, "isotope": "39K", "quadrupole_coupling_size_MHz": 1.2, "highest_NQR_line_MHz": 0.671}, "Cd": {"Vzz_1e21_V_per_m2": 0.73, "asymmetry": 0.9}, "Cl1": {"Vzz_1e21_V_per_m2": 11.1, "asymmetry": 0.12, "Vzz_axis": "along a (towards a neighbouring Cd)", "isotope": "35Cl", "quadrupole_coupling_size_MHz": 21.9, "highest_NQR_line_MHz": 11.0}, "Cl2": {"Vzz_1e21_V_per_m2": 5.35, "asymmetry": 0.33, "Vzz_axis": "towards a neighbouring Cd", "isotope": "35Cl", "quadrupole_coupling_size_MHz": 10.6, "highest_NQR_line_MHz": 5.37}}}, "structure": {"cell": {"a": 5.044, "b": 7.334, "c": 15.412}, "sites": [["Rb", "4i", 0, 0, 0.294], ["K", "2b", 0, 0.5, 0.5], ["Cd", "2d", 0.5, 0, 0.5], ["Cl", "2c", 0.5, 0.5, 0], ["Cl", "8l", 0, 0.2474, 0.1219]], "relaxed_in": "r²SCAN+rVV10", "starting_structure": "a calculated one from the Alexandria database"}, "ground_state": {"method": "r²SCAN+rVV10", "program": "dft", "energy_above_hull_meV_per_atom": 68, "magnetic_order": "none"}, "notes_on_the_results": {"notes": ["By Löwdin's projections, Cl1's p orbital along the axis of Vzz holds 1.82 electrons, and the two across it 1.96 each on average; Cl2's p orbital along the axis of Vzz holds 1.87 electrons, and the two across it 1.95 each on average. These counts move charge from anions to cations, so they compare only between sites with like neighbours, and to about 0.03 electron. In our tests an imbalance of under 0.2 electron followed the gradient poorly.", "Where the asymmetry is near 1, Vzz's sign and axis say little."]}, "run_times": {"this_property": ["r²SCAN+rVV10 single point with electric field gradients (9 atoms, 135 k-points): 23 s on 4 vCPUs (Intel Xeon).", "r²SCAN+rVV10 single point (9 atoms, 135 k-points): 30 s on 4 vCPUs (Intel Xeon).", "Together these used 3.5 vCPU-minutes."]}}